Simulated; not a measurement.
{"material": "HfO2 with uncompensated vacancies on 1.56% of the O sites, as a (111) film at 0% biaxial strain", "series": ["HfO2 with n uncompensated anion vacancies, in a cell of 32 formula units, as a (111) film at 0% strain: the number n changes", "Fluorite oxides with 1 uncompensated anion vacancy, in a cell of 32 formula units, as a (111) film at 0% strain: the host changes", "HfO2 with 1 uncompensated anion vacancy, in a cell of 32 formula units, as a (111) film: the strain changes"], "method": "Plane-wave PAW DFT in our DFT code, with static nuclei, in a neutral periodic cell of 32 formula units, Hf32O63. Structures were searched with the learned potential PET-MAD, which also proposed the steps, and relaxed on r²SCAN+rVV10's forces at the k-point (¼, ¼, ¼). Values in r²SCAN, PBEsol and LDA are each relaxed again in that functional, on its own lattice, and HSE06's are single points on the r²SCAN+rVV10 structures. Energies, gaps and charges are taken on four k-points that include Γ, after a search for lower electronic states, which also tries spin in the main method, and in the others if the gap is narrow. A gap is between the last filled and the first empty level there, a defect's included. The smooth cutoff is centred at 570 eV, or 510 eV in HSE06. The film is a bulk cell with no surfaces, whose plane is held at this strain from the same composition's stress-free polar phase (positive is tensile). It can stretch and shear out of that plane. The polar phase's long axis is a, its polar and spacer layers alternate along b, and its polar axis is c. Space groups are those of the pure oxides. The starting state was tested for a plateau by relaxing its atoms further, towards 0.001 eV/Å, and then its cell if they moved, and any fall of over 0.5 meV per formula unit was kept. The reversed states and any minimum on a route weren't tested so. Coordinations are Hoppe's effective ones, with their weighted bond lengths. The dopants' and vacancies' sites aren't searched again in the reversed state, so it can differ in energy. Uniform reversal is a climbing elastic band on which the rows of anions along c are held in step, as is the ions' net shift along a and b. The atoms are otherwise free. A barrier is its top over the starting state. That top wasn't tested for a second unstable direction, so a lower way may lie beside it. The polarisation is half the charge that a reversal moves along c, by Berry phases. Those phases, and the images' and the reversed state's energies, are at (¼, ¼, ¼). The steepest slope is the field along c at which the band's own path would run downhill throughout. Nothing is relaxed in a field, so it only estimates the intrinsic coercive field. Real films switch by nuclei and moving walls, at lower fields. The free path holds no atoms, and its barrier depends on the cell's size. It was searched with PET-MAD, on which its way between the saddles rests. The other methods have only the saddle that is highest in the main one. PET-MAD would relax an uncompensated vacancy as a charged one, so it searched with those filled, and DFT refined the summits with them empty. So a path that begins at such a vacancy wasn't looked for.", "known_errors": ["The checks against measurements give mean differences, for r²SCAN+rVV10 unless another method is named. Our marks were set beforehand. A value's is in brackets, and changes between compositions or stresses have to be within 50% of their size, with 80% going the right way.", "The polarisation by the tetragonal route, against spontaneous ones inferred from Y-doped HfO2 films: 12% off on 3 values (mark 20%). This met our marks.", "That polarisation, against √3 times the remanent one of (111) HfO2 films with Ce, Y or Zr: 2.1 times as large on 5 values (mark 20%); the changes are 46% off; 2 of 2 go the right way. This missed our marks. A remanent value counts only the part of a film that is polar and switches.", "The steepest slope of a uniform reversal's energy against its polarisation, on the route where it's least, against the coercive fields along c of (111) HfO2 films with Ce, Y or Zr: 7.7 times as large on 5 values (mark 50%). This missed our marks. Films switch by nuclei and moving walls.", "Barriers have no measured values. Other dopants weren't checked, nor the effects of vacancies or strain.", "VASP's r²SCAN+rVV10 differs by 4% on 22 barriers (of 74 meV per formula unit on average).", "In undoped crystals, on 24 barriers (of 106 meV per formula unit on average), the differences from the RPA are 5% for r²SCAN+rVV10, 7% for r²SCAN, 5% for PBEsol, 9% for LDA and 12% for HSE06.", "The free path is searched twice, the second time harder, and the lower sound one is kept. ", "Our DFT code warns that the Berry phases' mesh is coarse, but 2×2×4 k-points changed 15 polarisations by 0.3% at most.", "Another quasi-random arrangement of the dopants changed 48 uniform barriers by 11% on average, and 37 meV per formula unit at most."], "starting_state": {"r²SCAN+rVV10": {"a_b_c_A": [5.228, 5.017, 5.036], "volume_per_cation_site_A3": 33.02, "by_element": {"Hf": {"coordination": 6.7, "bond_A": 2.13, "bader_charge_e": 2.69}, "O": {"coordination": 3.4, "bond_A": 2.129, "bader_charge_e": -1.37}}, "mean_anion_shifts_from_fluorite_A": {"tetragonal_along_a": 0.356, "polar_along_c": 0.294, "antipolar_along_c": 0.293}, "mean_stress_in_the_plane_GPa": -0.1}, "gap_eV": {"r²SCAN+rVV10": 2.09, "HSE06": 2.76}}, "uniform_reversal": {"by the tetragonal structure": {"motion": "The threefold oxygens go back through their fluorite sites, and the same layers end polar.", "barrier_meV_per_formula_unit": {"r²SCAN+rVV10": 83.5, "r²SCAN": 82.1, "PBEsol": 78.7, "LDA": 78.1, "HSE06": 77.9}, "polarisation_uC_per_cm2": {"r²SCAN+rVV10": 54.6, "r²SCAN": 52.7, "PBEsol": 55.1, "LDA": 57.6}, "steepest_slope_as_a_field_there_and_back_MV_per_cm": {"r²SCAN+rVV10": [19.4, 19.7], "r²SCAN": [19.1, 19.2], "PBEsol": [18.3, 20.0], "LDA": [19.3, 19.9]}, "reversed_state's_energy_meV_per_formula_unit": {"r²SCAN+rVV10": 0.0, "r²SCAN": 0.0, "PBEsol": 0.0, "LDA": 0.1}, "r²SCAN+rVV10": {"tetragonal_minimum": "yes", "polarisation_normal_to_the_film_uC_per_cm2": 31.9, "anions'_mean_travel_against_the_cations_A": 0.588, "effective_charge_of_an_anion_over_that_travel_e": -1.95, "images": {"charge_switched_uC_per_cm2": [0.0, 6.5, 13.6, 22.7, 34.8, 42.5, 54.6, 74.4, 81.9, 89.0, 96.0, 102.7, 109.3], "energy_meV_per_formula_unit": [0.0, 9.3, 34.9, 68.0, 83.5, 81.3, 78.2, 83.6, 78.3, 60.4, 33.2, 9.2, 0.0], "largest_force_left_eV_per_A": 0.08}}, "top": {"r²SCAN+rVV10": {"a_b_c_A": [5.196, 5.044, 5.048], "angles_deg": [89.5, 90.2, 90.1], "volume_per_cation_site_A3": 33.07, "by_element": {"Hf": {"coordination": 6.3, "bond_A": 2.126, "bader_charge_e": 2.7}, "O": {"coordination": 3.2, "bond_A": 2.125, "bader_charge_e": -1.37}}, "mean_anion_shifts_from_fluorite_A": {"tetragonal_along_a": 0.289, "polar_along_c": -0.096, "antipolar_along_c": -0.061}, "mean_stress_in_the_plane_GPa": -0.3}, "gap_eV": {"r²SCAN+rVV10": 1.98, "HSE06": 2.65}}}, "with the layers changing roles": {"motion": "The spacer layers turn polar as the polar ones turn into spacers. Halfway is the Pbcn structure, or the tetragonal one where the antipolar shift vanishes.", "barrier_meV_per_formula_unit": {"r²SCAN+rVV10": 99.1, "r²SCAN": 75.1, "PBEsol": 92.1, "LDA": 119.5, "HSE06": 64.9}, "HSE06_along_the_band": {"about": "The r²SCAN+rVV10 top is image 6, where the start is 0. HSE06 was run on each inner image whose r²SCAN+rVV10 energy over the start is positive and exceeds 80% of HSE06's at that top, and its highest counts as its top. Its own path wasn't relaxed.", "energy_by_image_meV_per_formula_unit": {"3": 53.3, "4": 63.1, "5": 63.3, "6": 63.0, "7": 64.1, "8": 64.9, "9": 53.0}}, "another_way": "In r²SCAN+rVV10 this band keeps an antipolar shift halfway, as the Pbcn structure does. A second band to the same state, begun by the tetragonal structure, has a barrier of 83.9 meV per formula unit. So this route's other values aren't for the lowest way to that state.", "polarisation_uC_per_cm2": {"r²SCAN+rVV10": 54.6, "r²SCAN": 52.6, "PBEsol": 55.0, "LDA": 57.6}, "steepest_slope_as_a_field_there_and_back_MV_per_cm": {"r²SCAN+rVV10": [17.4, 15.6], "r²SCAN": [14.8, 13.5], "PBEsol": [16.8, 14.8], "LDA": [19.3, 17.2]}, "reversed_state's_energy_meV_per_formula_unit": {"r²SCAN+rVV10": 8.3, "r²SCAN": 8.4, "PBEsol": 7.7, "LDA": 7.2}, "antipolar_shift_near_halfway_A": {"r²SCAN+rVV10": 0.26, "r²SCAN": 0.29, "PBEsol": 0.26, "LDA": 0.21}, "r²SCAN+rVV10": {"polarisation_normal_to_the_film_uC_per_cm2": 31.8, "anions'_mean_travel_against_the_cations_A": 0.577, "effective_charge_of_an_anion_over_that_travel_e": -1.98, "images": {"charge_switched_uC_per_cm2": [0.0, 7.3, 16.8, 27.0, 37.2, 46.5, 55.0, 60.2, 72.3, 83.3, 93.3, 102.2, 109.1], "energy_meV_per_formula_unit": [0.0, 11.7, 44.2, 75.3, 93.1, 98.7, 99.5, 99.5, 93.7, 73.5, 43.5, 18.0, 8.3], "largest_force_left_eV_per_A": 0.08}}, "top": {"r²SCAN+rVV10": {"a_b_c_A": [5.441, 4.976, 5.14], "angles_deg": [89.3, 86.6, 88.1], "volume_per_cation_site_A3": 34.7, "by_element": {"Hf": {"coordination": 5.8, "bond_A": 2.091, "bader_charge_e": 2.69}, "O": {"coordination": 3.0, "bond_A": 2.094, "bader_charge_e": -1.37}}, "mean_anion_shifts_from_fluorite_A": {"tetragonal_along_a": 0.439, "polar_along_c": 0.0, "antipolar_along_c": 0.263}, "mean_stress_in_the_plane_GPa": -0.8}, "gap_eV": {"r²SCAN+rVV10": 2.12, "HSE06": 2.79}}}, "across the cation planes": {"motion": "The threefold oxygens go on through a plane of cations, by the Pbcm structure. That moves charge the opposite way to the other two routes.", "barrier_meV_per_formula_unit": {"r²SCAN+rVV10": 163.5, "r²SCAN": 177.6, "PBEsol": 163.7, "LDA": 158.8, "HSE06": 192.9}, "polarisation_uC_per_cm2": {"r²SCAN+rVV10": 67.5, "r²SCAN": 68.8, "PBEsol": 67.1, "LDA": 66.6}, "steepest_slope_as_a_field_there_and_back_MV_per_cm": {"r²SCAN+rVV10": [17.5, 17.9], "r²SCAN": [18.3, 18.9], "PBEsol": [18.5, 18.8], "LDA": [19.5, 20.2]}, "reversed_state's_energy_meV_per_formula_unit": {"r²SCAN+rVV10": 0.0, "r²SCAN": 0.0, "PBEsol": 0.0, "LDA": 0.1}, "r²SCAN+rVV10": {"polarisation_normal_to_the_film_uC_per_cm2": 39.4, "anions'_mean_travel_against_the_cations_A": 0.69, "effective_charge_of_an_anion_over_that_travel_e": -2.05, "images": {"charge_switched_uC_per_cm2": [0.0, 8.1, 19.6, 33.1, 45.4, 57.0, 67.3, 91.5, 112.0, 126.5, 134.9], "energy_meV_per_formula_unit": [0.0, 12.2, 49.2, 96.8, 133.7, 156.3, 163.1, 128.4, 60.0, 12.9, 0.0], "largest_force_left_eV_per_A": 0.07}}, "top": {"r²SCAN+rVV10": {"a_b_c_A": [5.269, 4.975, 4.941], "angles_deg": [91.6, 90.6, 90.0], "volume_per_cation_site_A3": 32.36, "by_element": {"Hf": {"coordination": 6.0, "bond_A": 2.114, "bader_charge_e": 2.68}, "O": {"coordination": 3.1, "bond_A": 2.101, "bader_charge_e": -1.36}}, "mean_anion_shifts_from_fluorite_A": {"tetragonal_along_a": 0.375, "polar_along_c": 0.627, "antipolar_along_c": 0.627}, "mean_stress_in_the_plane_GPa": 1.8}, "gap_eV": {"r²SCAN+rVV10": 2.47, "HSE06": 3.08}}}}, "easiest_uniform_route": {"r²SCAN+rVV10": "by the tetragonal structure or with the layers changing roles (within 2 meV)", "r²SCAN": "with the layers changing roles", "note": "r²SCAN+rVV10 counts the second band with the layers changing roles. The other methods have only the first bands."}, "lowest_free_path_found": {"search": "PET-MAD relaxed 14 paths, towards 3 reversed states. The one that was kept, by its r²SCAN+rVV10 top, began as the route across the cation planes, taken by single rows of oxygen. It has 8 high summits in PET-MAD, of which r²SCAN+rVV10 refined 2. No path began from the second, lower band with the layers changing roles, which might have led to a lower one.", "barrier_meV_per_formula_unit": {"r²SCAN+rVV10": 56.1, "r²SCAN": 56.3, "PBEsol": 52.2, "LDA": 55.2, "HSE06": 54.9}, "PET-MAD": {"deepest_well_on_the_way_under_both_polar_states_meV_per_formula_unit": 14}, "r²SCAN+rVV10": {"barrier_eV_per_cell": 1.8, "barrier_over_the_lowest_uniform_one": 0.67, "rows_of_oxygen_at_the_top": {"under a fifth of the way": 4, "on their way": 4, "over four fifths of the way": 0}}, "top": {"r²SCAN+rVV10": {"a_b_c_A": [5.194, 5.047, 5.088], "angles_deg": [89.1, 89.8, 90.1], "volume_per_cation_site_A3": 33.34, "by_element": {"Hf": {"coordination": 6.5, "bond_A": 2.131, "bader_charge_e": 2.69}, "O": {"coordination": 3.4, "bond_A": 2.128, "bader_charge_e": -1.37}}, "mean_anion_shifts_from_fluorite_A": {"tetragonal_along_a": 0.342, "polar_along_c": 0.428, "antipolar_along_c": 0.43}, "mean_stress_in_the_plane_GPa": 3.2}, "gap_eV": {"r²SCAN+rVV10": 2.13, "HSE06": 2.8}}}, "changes": {"from": "HfO2 with uncompensated vacancies on 1.56% of the O sites, stress-free", "the barrier to uniform reversal by the tetragonal structure, in meV per formula unit": {"r²SCAN+rVV10": 0.4, "r²SCAN": 0.2, "PBEsol": 0.5, "LDA": 0.7, "HSE06": 0.7, "methods_agree_on_the_sign": "too close to tell"}, "the barrier to uniform reversal with the layers changing roles, in meV per formula unit": {"r²SCAN+rVV10": -5.4, "r²SCAN": -2.0, "PBEsol": -10.2, "LDA": -27.3, "HSE06": 4.7, "methods_agree_on_the_sign": "no"}, "the barrier to uniform reversal across the cation planes, in meV per formula unit": {"r²SCAN+rVV10": 5.0, "r²SCAN": 3.6, "PBEsol": 4.9, "LDA": 6.7, "HSE06": 1.2, "methods_agree_on_the_sign": "too close to tell"}, "the barrier on the lowest free path found, in meV per formula unit": {"r²SCAN+rVV10": -5.1, "r²SCAN": -9.0, "PBEsol": -7.1, "LDA": -3.7, "methods_agree_on_the_sign": "yes"}, "the polarisation that reverses by the tetragonal structure, in μC/cm²": {"r²SCAN+rVV10": -0.1, "r²SCAN": 0.0, "PBEsol": 0.0, "LDA": 0.0, "methods_agree_on_the_sign": "too close to tell"}, "the polarisation that reverses across the cation planes, in μC/cm²": {"r²SCAN+rVV10": 0.1, "r²SCAN": 0.0, "PBEsol": 0.0, "LDA": 0.0, "methods_agree_on_the_sign": "too close to tell"}}, "r²SCAN+rVV10_structure_at_the_top_by_the_tetragonal_structure": {"cell_A": [[10.391, 0.053, 0.026], [-0.068, 10.087, 0.026], [-0.068, 0.053, 10.096]], "fractional_positions": {"Hf": "0.9940 0.9979 0.0215; 0.9949 0.0020 0.5258; 0.0020 0.2495 0.2757; 0.0052 0.2496 0.7767; 0.9962 0.5010 0.0246; 0.9963 0.5028 0.5270; 0.0062 0.7488 0.2763; 0.0063 0.7465 0.7738; 0.2480 0.0050 0.2702; 0.2565 0.0033 0.7770; 0.2410 0.2415 0.0328; 0.2466 0.2480 0.5248; 0.2556 0.5010 0.2756; 0.2564 0.5003 0.7763; 0.2477 0.7491 0.0258; 0.2479 0.7492 0.5251; 0.4953 0.0021 0.0278; 0.4941 0.0024 0.5257; 0.5042 0.2475 0.2762; 0.5052 0.2483 0.7766; 0.4949 0.5013 0.0266; 0.4950 0.5023 0.5255; 0.5033 0.7499 0.2765; 0.5037 0.7492 0.7763; 0.7569 0.9993 0.2747; 0.7532 0.9996 0.7739; 0.7475 0.2467 0.0251; 0.7463 0.2487 0.5261; 0.7559 0.5019 0.2766; 0.7529 0.5003 0.7751; 0.7458 0.7448 0.0244; 0.7452 0.7476 0.5252", "O": "0.1004 0.1134 0.3893; 0.1478 0.1182 0.6471; 0.1023 0.1225 0.9045; 0.0924 0.3590 0.1322; 0.1562 0.3639 0.3845; 0.0936 0.3649 0.6354; 0.1582 0.3658 0.8857; 0.1484 0.6204 0.1475; 0.1023 0.6169 0.3970; 0.1487 0.6192 0.6479; 0.1024 0.6195 0.8983; 0.0971 0.8751 0.1414; 0.1581 0.8626 0.3847; 0.0932 0.8647 0.6342; 0.1552 0.8684 0.8877; 0.3932 0.1310 0.1475; 0.3497 0.1294 0.3970; 0.3980 0.1322 0.6473; 0.3516 0.1351 0.8973; 0.3412 0.3858 0.1322; 0.4071 0.3837 0.3840; 0.3420 0.3863 0.6316; 0.4126 0.3926 0.8775; 0.3987 0.6315 0.1473; 0.3517 0.6291 0.3975; 0.3998 0.6321 0.6465; 0.3509 0.6350 0.8966; 0.3448 0.8838 0.1383; 0.4070 0.8807 0.3907; 0.3432 0.8846 0.6396; 0.4068 0.8863 0.8876; 0.6488 0.1173 0.1473; 0.6009 0.1180 0.3973; 0.6481 0.1203 0.6477; 0.6013 0.1165 0.8975; 0.5919 0.3620 0.1337; 0.6564 0.3649 0.3851; 0.5941 0.3667 0.6362; 0.6588 0.3622 0.8854; 0.6488 0.6157 0.1459; 0.6023 0.6186 0.3965; 0.6479 0.6193 0.6469; 0.6016 0.6173 0.8964; 0.5941 0.8642 0.1354; 0.6574 0.8652 0.3849; 0.5939 0.8671 0.6367; 0.6567 0.8632 0.8853; 0.9049 0.1273 0.1469; 0.8502 0.1324 0.3965; 0.8993 0.1322 0.6470; 0.8510 0.1276 0.8971; 0.8436 0.3809 0.1392; 0.9066 0.3864 0.3882; 0.8439 0.3845 0.6375; 0.9064 0.3812 0.8885; 0.9001 0.6291 0.1473; 0.8523 0.6338 0.3964; 0.8977 0.6320 0.6468; 0.8521 0.6273 0.8976; 0.8439 0.8817 0.1336; 0.9085 0.8866 0.3828; 0.8424 0.8869 0.6313; 0.9058 0.8810 0.8818"}}, "run_times": ["tighter r²SCAN+rVV10 relaxations of the phases in our DFT code, 6 runs (95 atoms): 69 to 476 s each on 8 vCPUs (AMD EPYC, Intel Xeon).", "one route's r²SCAN+rVV10 relaxations and elastic bands in our DFT code, with starts and steps from PET-MAD, 4 runs (95 atoms): 2,012 to 4,458 s each on 8 vCPUs (AMD EPYC, Intel Xeon).", "a search for paths with PET-MAD, and its r²SCAN+rVV10 saddles in our DFT code, 2 runs (95 atoms): 1,682 to 2,013 s each on 16 vCPUs (AMD EPYC, Intel Xeon).", "r²SCAN+rVV10 single points in our DFT code, with a search for lower electronic states and Bader charges (95 atoms): 3,769 s on 8 vCPUs (AMD EPYC).", "the phases, bands and saddle relaxed again in r²SCAN, in our DFT code, with steps from PET-MAD (95 atoms): 4,730 s on 8 vCPUs (Intel Xeon).", "tighter r²SCAN relaxations of the phases in our DFT code (95 atoms): 597 s on 8 vCPUs (Intel Xeon).", "r²SCAN single points in our DFT code, with a search for lower electronic states (95 atoms): 913 s on 8 vCPUs (AMD EPYC).", "the phases, bands and saddle relaxed again in PBEsol, in our DFT code, with steps from PET-MAD (95 atoms): 3,879 s on 8 vCPUs (Intel Xeon).", "tighter PBEsol relaxations of the phases in our DFT code (95 atoms): 469 s on 8 vCPUs (AMD EPYC).", "PBEsol single points in our DFT code, with a search for lower electronic states (95 atoms): 455 s on 8 vCPUs (Intel Xeon).", "the phases, bands and saddle relaxed again in LDA, in our DFT code, with steps from PET-MAD (95 atoms): 4,742 s on 8 vCPUs (Intel Xeon).", "tighter LDA relaxations of the phases in our DFT code (95 atoms): 207 s on 8 vCPUs (AMD EPYC).", "LDA single points in our DFT code, with a search for lower electronic states (95 atoms): 201 s on 8 vCPUs (AMD EPYC).", "HSE06 single points in our DFT code, with a search for lower electronic states (95 atoms): 6,169 s on 16 vCPUs (Intel Xeon).", "r²SCAN+rVV10 single points in our DFT code, with a search for lower electronic states and Berry phases (95 atoms): 2,023 s on 8 vCPUs (AMD EPYC).", "r²SCAN single points in our DFT code, with a search for lower electronic states and Berry phases (95 atoms): 3,695 s on 8 vCPUs (Intel Xeon).", "PBEsol single points in our DFT code, with a search for lower electronic states and Berry phases (95 atoms): 682 s on 8 vCPUs (Intel Xeon).", "LDA single points in our DFT code, with a search for lower electronic states and Berry phases (95 atoms): 1,679 s on 8 vCPUs (Intel Xeon).", "r²SCAN+rVV10 single points in our DFT code, with a search for lower electronic states (95 atoms): 279 s on 8 vCPUs (Intel Xeon).", "HSE06 single points in our DFT code, with a search for lower electronic states (95 atoms): 69 s on one H100."]}